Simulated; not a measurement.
{"material": "amorphous SiO₂/largely crystalline HfO₂ with an oxide layer of 75% Y and 25% Sr", "family": "dipole layers between amorphous silica and largely crystalline hafnia", "design": {"dopant": "Sr", "codopant": "Y", "share": 75}, "added_cations_1e14_per_cm2": {"Sr": 1.81, "Y": 5.44}, "method": "Learned potentials made this structure. NEP89 quenched the two films, and PET-MAD relaxed them, and then, with every mass set to 25 u, melted the middle of the stack at 5000 K, held it at 3200 K for 4.5 ps, cooled it to 1400 K in 9 ps and then to 100 K, and relaxed it. r²SCAN at 500 eV (PAW, Γ point, dipole correction) then relaxed it for up to 12 steps, towards 0.12 eV/Å. Atoms tagged 0 stayed where the potentials put them, and those tagged 2 moved as one body. The undoped stacks' and crystalline oxides' values were calculated beforehand in the DFT code, with the same PAW files. A threshold shift is the vacuum step of a blank, which is the same stack with a layer of HfO₂, less this stack's.", "check_against_measurements": "This method missed its check: for six elements, differences between mean shifts were 0.32 V off, where 0.25 was allowed and predicting no change gives 0.44. That supports a large change's direction, and not its size. The other quantities are unchecked. Measured with Sr alone, in other stacks: the most negative of five caps of unknown dose (Kirsch et al., Applied Physics Letters, 2008), whose shifts were 0.25 to 0.6 V in size (Sivasubramani et al., VLSI Symposium 2007). Measured with Y alone, in other stacks: −0.14 V for 0.1 nm of its oxide, and −0.22 V for 0.7 nm (Zheng et al., IEEE Transactions on Electron Devices, 2022).", "limits": "There is no silicon channel, gate metal or fixed charge, and the layer was put at the interface by hand. The potentials have no explicit long-range electrostatics. PET-MAD's energies favour large dipoles more than r²SCAN's do, so it probably exaggerates differences between layers. The slab's free faces can set its gap. The melt's height is fixed by an assumed volume for each oxide, which the added thickness mostly repeats.", "note": "This is one small glass. Its step scatters from glass to glass by 0.6 to 1.2 V, depending on the layer, so only the mean of many is a prediction. A state's shares are as the DFT code divides it among the atoms, and another division would give other shares.", "zero_of_the_shifts": "The blank only adds HfO₂ to HfO₂, which should shift nothing, yet its vacuum step lies 0.26 ± 0.05 V from that of the stack with no layer, for an unknown cause. So the zero of these shifts is unsure by about that much, and those from the blank were mostly more negative than the measured ones.", "threshold_shift_of_all_cells_V": {"mean": -0.587, "standard_error": 0.08, "cells": 128, "mean_from_the_stack_with_no_layer": -0.322}, "r2SCAN": {"vacuum_step_hafnia_less_silica_eV": -0.117, "slab_gap_eV": 4.087, "highest_filled_state_shares": {"O": 0.94, "Si": 0.0, "Hf": 0.05, "Y": 0.0, "Sr": 0.0}, "lowest_empty_state_shares": {"O": 0.67, "Si": 0.26, "Hf": 0.01, "Y": 0.04, "Sr": 0.02}, "threshold_shift_V": -1.433, "largest_force_left_eV_per_angstrom": 0.083, "dopants": {"Sr": {"effective_coordination_number": 5.14, "oxygen_bond_angstrom": 2.559, "share_of_its_oxygens_on_Si": 0.75, "share_of_its_oxygens_on_Hf": 0.25}, "Y": {"effective_coordination_number": 5.52, "oxygen_bond_angstrom": 2.297, "share_of_its_oxygens_on_Si": 0.59, "share_of_its_oxygens_on_Hf": 0.52}}, "Si_O_Si_bridges": 40, "oxygens_on_one_Si": 16, "O_O_bonds": 0}, "structure_from_the_learned_potentials": {"cell_angstrom": [10.5, 10.5, 29.0], "elements": "O O Si O O O O O O O Si O O O Si Si O O Si Si O O Si Si O O Si O Si Si O Si Si Si Si Si O Si Si O Si O Si O O O O O Si O O O O O O Si O O O O O O O Si O O Si O O O O O Hf O O Hf O O O O O Hf Hf Hf O Hf O O O O Hf O O O Hf O O Hf Hf O O O O O O O Hf O O O Hf Hf Hf O O O O O O O O Hf O O O Hf Hf Hf O Hf O Hf O O Hf O O O O Hf Hf Hf O O Y O Y O Sr O O Y O O O Y O O Y O Y Sr O", "tags": "0101110100101101000010010111110001110000000001010000111101111101111110002112122122111122222122111122112112122111211221212211211212222112112212211111111111111111111", "positions_angstrom": [[8.918, 8.432, 8.286], [4.765, 9.012, 12.05], [9.775, 1.052, 7.052], [8.065, 10.209, 10.084], [0.28, 9.676, 10.028], [5.752, 0.611, 10.942], [4.837, 8.443, 7.884], [9.006, 7.862, 10.777], [6.283, 1.078, 8.5], [0.777, 1.049, 6.465], [5.831, 8.134, 12.939], [5.702, 6.305, 5.456], [1.936, 1.545, 9.282], [4.943, 6.58, 9.89], [7.134, 6.383, 6.328], [6.941, 2.422, 15.636], [3.78, 4.45, 5.201], [2.109, 9.531, 5.34], [1.842, 8.138, 6.182], [5.511, 2.351, 7.854], [9.911, 9.16, 12.864], [2.535, 3.349, 7.155], [4.111, 5.93, 5.852], [8.015, 3.911, 10.393], [6.579, 3.515, 7.632], [7.554, 1.492, 14.421], [0.554, 0.844, 9.816], [3.025, 4.056, 14.027], [8.922, 7.982, 12.397], [9.226, 9.088, 9.737], [4.159, 5.885, 7.476], [8.142, 3.76, 7.354], [2.794, 3.078, 8.724], [1.252, 0.428, 15.124], [2.748, 5.32, 13.06], [9.996, 4.981, 12.796], [8.94, 2.442, 6.753], [2.239, 0.499, 6.038], [9.228, 8.556, 6.696], [8.087, 7.658, 5.926], [5.133, 6.892, 8.319], [8.111, 5.044, 6.329], [3.501, 2.99, 5.89], [4.367, 2.756, 8.923], [4.866, 2.257, 6.38], [2.305, 9.717, 14.891], [2.849, 6.98, 5.533], [6.555, 4.651, 10.722], [3.508, 9.333, 8.214], [3.264, 0.193, 7.32], [6.653, 6.576, 7.87], [2.259, 8.384, 7.751], [9.376, 6.521, 12.995], [1.774, 4.697, 16.622], [1.506, 1.477, 16.323], [4.366, 10.326, 11.135], [0.204, 7.961, 6.238], [2.27, 3.903, 9.959], [7.702, 2.295, 10.502], [5.924, 6.599, 12.356], [5.39, 8.1, 14.462], [0.202, 1.493, 11.255], [8.663, 4.085, 8.865], [6.998, 0.929, 9.969], [3.644, 9.694, 9.788], [9.137, 4.346, 11.511], [5.313, 5.65, 11.183], [3.225, 0.686, 11.86], [1.162, 4.961, 12.422], [9.102, 10.183, 6.443], [2.8, 1.732, 5.108], [9.939, 0.973, 8.672], [10.356, 8.023, 23.466], [5.049, 7.875, 19.963], [3.908, 5.088, 11.836], [6.856, 2.775, 23.468], [1.547, 5.096, 19.983], [1.609, 4.068, 23.84], [3.356, 1.299, 22.079], [3.343, 7.517, 18.037], [10.354, 9.274, 21.882], [3.356, 2.773, 23.466], [5.017, 1.014, 18.364], [10.422, 8.89, 19.851], [10.438, 9.97, 18.055], [8.524, 6.458, 18.458], [8.606, 1.629, 23.892], [3.356, 6.55, 22.08], [6.857, 6.549, 22.08], [8.604, 9.318, 23.84], [8.606, 5.437, 22.368], [8.649, 10.36, 20.221], [10.357, 6.552, 22.076], [1.605, 1.627, 23.89], [1.706, 1.166, 18.476], [3.349, 2.363, 18.104], [1.369, 7.374, 16.271], [10.343, 3.734, 19.728], [3.356, 8.024, 23.467], [5.106, 1.627, 23.892], [1.567, 10.413, 20.16], [8.569, 7.873, 19.931], [10.355, 1.301, 22.08], [0.943, 1.296, 13.761], [6.87, 5.081, 18.187], [5.107, 6.877, 23.892], [5.114, 6.406, 18.484], [6.855, 9.273, 21.884], [10.355, 4.024, 21.886], [5.071, 10.423, 20.209], [6.827, 9.046, 19.745], [10.292, 8.45, 16.547], [6.857, 8.022, 23.467], [1.666, 7.856, 20.044], [10.047, 4.902, 18.046], [5.102, 4.068, 23.841], [8.602, 4.069, 23.842], [5.331, 2.616, 19.618], [6.856, 1.3, 22.08], [6.767, 10.424, 18.234], [8.608, 6.877, 23.892], [5.106, 0.187, 22.367], [5.149, 5.158, 20.253], [1.672, 2.578, 20.008], [3.356, 4.024, 21.882], [3.406, 3.672, 19.784], [6.91, 3.904, 19.82], [1.605, 0.188, 22.365], [8.483, 2.674, 19.75], [5.106, 5.438, 22.368], [5.105, 9.318, 23.84], [8.604, 0.188, 22.367], [6.856, 4.022, 21.884], [10.434, 7.396, 18.363], [3.307, 8.924, 19.747], [1.604, 9.318, 23.838], [10.234, 10.21, 15.354], [8.632, 5.195, 20.23], [3.356, 9.272, 21.883], [10.356, 2.773, 23.468], [1.678, 6.113, 18.077], [1.605, 5.438, 22.368], [1.605, 6.877, 23.892], [3.358, 10.286, 18.17], [3.963, 3.965, 16.152], [3.574, 4.958, 18.303], [9.31, 0.748, 13.422], [4.758, 6.062, 16.335], [1.857, 9.038, 12.545], [6.212, 3.813, 15.189], [9.803, 4.156, 14.155], [2.038, 2.597, 11.809], [8.272, 2.586, 16.626], [5.674, 1.831, 16.596], [7.436, 8.531, 12.859], [8.687, 1.047, 18.298], [0.02, 2.308, 18.203], [8.778, 7.209, 16.424], [10.474, 3.532, 16.244], [2.76, 6.835, 13.606], [3.463, 7.797, 15.604], [6.919, 6.095, 15.209], [6.776, 7.605, 18.186]]}, "structure_after_r2SCAN": {"cell_angstrom": [10.5, 10.5, 29.0], "elements": "O O Si O O O O O O O Si O O O Si Si O O Si Si O O Si Si O O Si O Si Si O Si Si Si Si Si O Si Si O Si O Si O O O O O Si O O O O O O Si O O O O O O O Si O O Si O O O O O Hf O O Hf O O O O O Hf Hf Hf O Hf O O O O Hf O O O Hf O O Hf Hf O O O O O O O Hf O O O Hf Hf Hf O O O O O O O O Hf O O O Hf Hf Hf O Hf O Hf O O Hf O O O O Hf Hf Hf O O Y O Y O Sr O O Y O O O Y O O Y O Y Sr O", "tags": "0101110100101101000010010111110001110000000001010000111101111101111110002112122122111122222122111122112112122111211221212211211212222112112212211111111111111111111", "positions_angstrom": [[8.918, 8.432, 8.286], [4.82, 8.979, 11.94], [9.775, 1.052, 7.052], [8.112, 10.227, 10.08], [0.343, 9.687, 9.965], [5.777, 0.619, 10.922], [4.837, 8.443, 7.884], [9.093, 7.846, 10.687], [6.283, 1.078, 8.5], [0.777, 1.049, 6.465], [5.936, 8.184, 12.837], [5.702, 6.305, 5.456], [1.964, 1.539, 9.198], [4.989, 6.645, 9.89], [7.134, 6.383, 6.328], [7.091, 2.409, 15.225], [3.78, 4.45, 5.201], [2.109, 9.531, 5.34], [1.842, 8.138, 6.182], [5.511, 2.351, 7.854], [10.034, 9.137, 12.732], [2.535, 3.349, 7.155], [4.111, 5.93, 5.852], [8.035, 3.915, 10.372], [6.579, 3.515, 7.632], [7.608, 1.48, 13.976], [0.599, 0.865, 9.77], [2.967, 3.957, 13.685], [8.992, 8.003, 12.296], [9.278, 9.115, 9.705], [4.159, 5.885, 7.476], [8.142, 3.76, 7.354], [2.794, 3.078, 8.724], [1.36, 0.457, 14.831], [2.786, 5.339, 12.843], [10.064, 5.052, 12.638], [8.94, 2.442, 6.753], [2.239, 0.499, 6.038], [9.228, 8.556, 6.696], [8.087, 7.658, 5.926], [5.133, 6.892, 8.319], [8.111, 5.044, 6.329], [3.501, 2.99, 5.89], [4.367, 2.756, 8.923], [4.866, 2.257, 6.38], [2.327, 9.694, 14.535], [2.849, 6.98, 5.533], [6.598, 4.671, 10.672], [3.508, 9.333, 8.214], [3.264, 0.193, 7.32], [6.653, 6.576, 7.87], [2.259, 8.384, 7.751], [9.358, 6.537, 12.914], [1.999, 4.655, 16.256], [1.783, 1.467, 16.002], [4.4, 10.329, 11.107], [0.204, 7.961, 6.238], [2.246, 3.892, 9.949], [7.722, 2.303, 10.495], [6.003, 6.613, 12.33], [5.578, 8.242, 14.368], [0.22, 1.517, 11.182], [8.663, 4.085, 8.865], [7.024, 0.939, 9.963], [3.627, 9.693, 9.782], [9.191, 4.391, 11.402], [5.392, 5.68, 11.143], [3.254, 0.664, 11.836], [1.189, 5.174, 12.229], [9.102, 10.183, 6.443], [2.8, 1.732, 5.108], [9.939, 0.973, 8.672], [10.591, 8.016, 23.041], [5.274, 7.867, 19.556], [3.986, 5.084, 11.689], [7.09, 2.768, 23.043], [1.761, 5.082, 19.582], [1.843, 4.061, 23.415], [3.59, 1.293, 21.654], [3.55, 7.498, 17.659], [10.589, 9.268, 21.457], [3.59, 2.767, 23.041], [5.236, 0.992, 17.944], [10.651, 8.878, 19.446], [10.71, 9.963, 17.666], [8.749, 6.46, 18.058], [8.841, 1.622, 23.468], [3.59, 6.544, 21.656], [7.092, 6.543, 21.655], [8.839, 9.311, 23.415], [8.841, 5.431, 21.943], [8.881, 10.354, 19.786], [10.591, 6.545, 21.652], [1.839, 1.62, 23.466], [1.93, 1.149, 18.106], [3.573, 2.348, 17.72], [1.558, 7.321, 15.888], [10.557, 3.717, 19.327], [3.591, 8.017, 23.043], [5.34, 1.621, 23.467], [1.814, 10.393, 19.763], [8.789, 7.869, 19.519], [10.59, 1.294, 21.655], [1.015, 1.459, 13.583], [7.102, 5.072, 17.747], [5.341, 6.871, 23.467], [5.334, 6.389, 18.094], [7.09, 9.266, 21.459], [10.59, 4.018, 21.461], [5.293, 10.419, 19.785], [7.051, 9.041, 19.325], [10.522, 8.445, 16.159], [7.092, 8.016, 23.042], [1.892, 7.839, 19.643], [10.284, 4.897, 17.641], [5.336, 4.062, 23.416], [8.837, 4.063, 23.417], [5.575, 2.612, 19.176], [7.091, 1.294, 21.656], [6.987, 10.41, 17.811], [8.843, 6.87, 23.468], [5.34, 0.18, 21.942], [5.389, 5.149, 19.831], [1.897, 2.57, 19.619], [3.59, 4.017, 21.458], [3.64, 3.647, 19.383], [7.14, 3.895, 19.397], [1.839, 0.181, 21.94], [8.694, 2.665, 19.292], [5.34, 5.431, 21.943], [5.34, 9.311, 23.416], [8.839, 0.182, 21.942], [7.09, 4.016, 21.46], [10.652, 7.392, 17.965], [3.529, 8.912, 19.345], [1.838, 9.312, 23.414], [10.325, 10.323, 15.097], [8.859, 5.187, 19.806], [3.59, 9.266, 21.458], [10.59, 2.767, 23.043], [1.871, 6.074, 17.697], [1.84, 5.431, 21.943], [1.839, 6.871, 23.468], [3.586, 10.254, 17.736], [4.153, 3.925, 15.813], [3.789, 4.945, 17.922], [9.411, 0.782, 13.14], [4.926, 6.032, 15.96], [1.935, 8.843, 12.263], [6.363, 3.803, 14.794], [9.918, 4.165, 13.945], [2.12, 2.571, 11.863], [8.456, 2.524, 16.173], [5.838, 1.807, 16.173], [7.518, 8.602, 12.67], [8.913, 1.018, 17.853], [0.239, 2.286, 17.823], [9.003, 7.238, 16.035], [10.717, 3.483, 15.888], [2.941, 6.829, 13.408], [3.656, 7.852, 15.378], [7.105, 6.059, 14.918], [6.991, 7.594, 17.776]]}, "run_times": ["melt and quench of 2 cells with the learned potential PET-MAD, 64 runs (163 atoms): 2,223 to 6,086 s each on 4 vCPUs (AMD EPYC, Intel Xeon).", "r²SCAN relaxation, 128 runs (163 atoms): 107 to 1,267 s each on 16 vCPUs (AMD EPYC, Intel Xeon).", "HSE06 single point, 4 runs (163 atoms): 440 to 743 s each on 16 vCPUs (AMD EPYC)."]}